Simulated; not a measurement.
{"formula": "Hf3SiN", "space_group": "Cmcm", "property": "surface energy and work function", "of": {"face": "(1 3 0)", "termination": "Si, with Hf at 0.16 Å beneath it as cut"}, "method": {"name": "r²SCAN on a slab", "program": "dft", "known_error": "In our r²SCAN tests, work functions were 0.2 eV too low on average and up to 0.7 (37 faces of 16 crystals), and five elements' mean surface energies within 21% of measurement; compounds' are untested."}, "notes": ["The surface stress is rough: in our test on one face of a metal, it went from 0.8 to 1.9 N/m with the mesh and the thickness.", "The cut breaks 28.4 Hf–Hf (3.05 to 3.40 Å), 9.5 Hf–Si (2.67 to 2.73 Å) and 6.3 Hf–N (2.29 Å) bonds per nm², for the two new faces together.", "The slab is bare and stoichiometric. A learned potential (PET-OMat) chose its cut and starting positions, from which r²SCAN relaxed it. A reconstruction may have been missed, and no other thickness was tried.", "The values leave out spin–orbit coupling."], "structure": {"cell": {"a": 3.405, "b": 10.983, "c": 8.46}, "sites": [["Hf", "4c", 0, 0.0579, 0.25], ["Hf", "8f", 0, 0.3674, 0.054], ["Si", "4c", 0, 0.7453, 0.25], ["N", "4a", 0, 0, 0]], "relaxed_in": "r²SCAN", "starting_structure": "a calculated one, made by putting other elements into a structure from the Materials Project or the Crystallography Open Database and relaxing it with the learned potential PET-OMat", "slab": {"atoms": 50, "thickness_A": 12.5, "surface_cell": {"a": 7.5, "b": 8.46, "gamma": 90.0}}}, "values": {"surface_energy_J_per_m2": 1.78, "work_function_eV": 3.91, "tensile_surface_stress_averaged_over_directions_N_per_m": 2.2, "outer_atoms_move_out_from_slab_middle_A": {"Si": 0.13}}, "ground_state": {"method": "r²SCAN", "program": "dft", "energy_above_hull_meV_per_atom": 0, "magnetic_order": "none"}, "run_times": {"this_property": ["The learned potential PET-OMat, first guess at the structure, which DFT may not use (10 atoms): 8 s on 4 vCPUs (Intel Xeon).", "The learned potential PET-OMat, screening and relaxations of candidate slabs, 3 runs (at most 112 atoms): from 34 s (1 face) to 4.0 min (13 faces) on 16 vCPUs (AMD EPYC), summing to 5.2 min.", "r²SCAN relaxation in a fixed cell (50 atoms, 25 k-points, cell with vacuum, 6 steps): 6 s on one H100 GPU.", "r²SCAN relaxation in a fixed cell, 2 runs (cell with vacuum): 2.1 min (20 atoms, 121 k-points, 6 steps) and 2.4 min (70 atoms, 20 k-points, 5 steps) on 16 vCPUs (Intel Xeon).", "r²SCAN single point (50 atoms, 56 k-points, cell with vacuum): 7.4 min on 4 vCPUs (Intel Xeon Platinum 8124M).", "r²SCAN single point, 3 runs: from 46 s (20 atoms, 256 k-points, cell with vacuum) to 1.8 min (70 atoms, 35 k-points, cell with vacuum) on 16 vCPUs, summing to 3.4 min.", "r²SCAN single point, 2 runs (10 atoms): 66 s (1,456 k-points) and 2.8 min (2,048 k-points) on 4 vCPUs (Intel Xeon).", "Together these used 4.2 vCPU-hours and 6 s of an H100.", "These runs were for 3 cuts of its faces together."]}}